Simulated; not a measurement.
{"formula": "Cu2MnHfS4", "space_group": "I-42m", "property": "band gap and magnetic moments under pressure", "method": {"name": "r²SCAN, from cells of slightly less and more volume with the shape and atoms relaxed, at 0 K", "program": "dft", "known_error": "In our tests of r²SCAN on nine mostly stiff crystals without moments, the gap's dE/d ln V was on average 1.0 eV from the measured one and its dE/dP 7 meV per GPa, though a soft crystal's error per GPa can be many times that, and those tests say nothing of a magnet's slopes."}, "notes": ["The slopes leave out spin–orbit coupling, which can change them.", "The remaining notes are on the crystal's structure and ground state.", "r²SCAN can choose the wrong magnetic order, or give one to a crystal that really has none."], "caution": "Some of these results are doubtful; see the notes after them.", "values": {"gap_slope_with_pressure_meV_per_GPa": -12.8, "gap_slope_with_log_volume_eV": 0.95, "least_direct_gap_slope_with_log_volume_eV": 0.88, "log_moment_slope_with_log_volume": 0.11, "hydrostatic_bulk_modulus_GPa": 74.8}, "structure": {"cell": {"a": 5.499, "c": 10.683}, "sites": [["Cu", "4d", 0, 0.5, 0.25], ["Mn", "2a", 0, 0, 0], ["Hf", "2b", 0, 0, 0.5], ["S", "8i", 0.2499, 0.2499, 0.1326]], "relaxed_in": "r²SCAN", "starting_structure": "a calculated one from the Alexandria database"}, "ground_state": {"method": "r²SCAN", "program": "dft", "energy_above_hull_meV_per_atom": 62, "band_gap_eV": 1.6, "band_gap_with_spin_orbit_eV": 1.54, "magnetic_order": "antiferromagnetic"}, "notes_on_the_results": {"notes": ["With 2% less and more volume (steps of 0.02 in ln V), and the shape and atoms relaxed, in the same magnetic order, the pressure changes by +1.57 and −1.43 GPa, which is a bulk modulus of 74.8 GPa. Each 1% of volume changes a by 0.33% and c by 0.35%.", "The r²SCAN gap changes by −20 meV when squeezed and by +18 meV when stretched, so dE/d ln V is 0.95 eV and dE/dP is −12.8 meV per GPa.", "The least direct gap changes by −18 meV when squeezed and by +17 meV when stretched, so its dE/d ln V is 0.88 eV and its dE/dP is −11.7 meV per GPa.", "The integral of the spin density's size, which is 0.62 μB per atom, changes by −0.23% when squeezed and by +0.21% when stretched, so d ln m/d ln V is 0.11.", "A slope of under 1 eV in the volume is within the method's error, so even its sign is unsure.", "The remaining notes are on the crystal's structure and ground state.", "Without a U, the gap in r²SCAN of a compound with moments on an open d shell can be several times too narrow."]}, "run_times": {"this_property": ["r²SCAN relaxation in a fixed cell, 6 runs (16 atoms, 128 k-points, spin-polarised): from 29 s (1 step) to 56 s (5 steps) on 16 vCPUs (AMD EPYC), summing to 4.2 min.", "r²SCAN single point with band energies, 3 runs (16 atoms, 128 k-points, bands at 38 k-points, spin-polarised): 26 to 31 s each on 16 vCPUs (AMD EPYC), summing to 85 s.", "Together these used 90 vCPU-minutes."]}}